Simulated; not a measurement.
{"formula": "Te2O3F2", "space_group": "P-1", "property": "point defect", "of": {"defect": "interstitial O"}, "method": {"name": "DD-RSH-CAM supercell at one k-point, with the atoms held where r²SCAN+rVV10 left them after a search in PBEsol, and corrected for its size", "program": "VASP 6.6.1, with our DFT code for the band gap and the permittivities, and pydefect 0.10.1 for the correction", "known_error": "This sort of defect wasn't checked systematically, but donors' levels deeper than 0.1 eV were 0.4 eV from measured ones on average, and anion vacancies' 0.2 eV."}, "notes": ["Charges from +2 to −2 were calculated, in a supercell of 70 atoms whose images lie 9.9 Å apart. There, at one mean-value k-point, away from Γ, VASP relaxed 24 defect structures with PBEsol, and then, with r²SCAN+rVV10, the best at each charge that the defect held. A relaxation stops, often at its first step in the second functional, once it is predicted to gain under 4 meV more in the first or 8 meV in the second, and that gain is counted. One that runs out of steps may have up to 50 meV left. The size correction (after Kumagai and Oba) uses a static permittivity of 8 to 21 by axis.", "VASP then ran DD-RSH-CAM on six of the defect's structures and on the perfect cell, with the atoms held. Those are the states that were stable in r²SCAN or might become so, and the hybrid hasn't tested any other charge. The valence-band top is the perfect cell's highest level, moved by r²SCAN's step from its k-point to the true top, and the gap of 5.8 eV is DD-RSH-CAM's by our DFT code. These values leave out spin–orbit coupling, which narrows the ground state's gap by 0.06 eV. DD-RSH-CAM's share of exact exchange falls from 100% at short range to 25% at long range, which is the inverse of the crystal's electronic permittivity, and is half way between at 0.4 Å.", "Each charge's spin was chosen at a k-point that splits degenerate levels, and in PBEsol unless another came close there, so a higher one may be the true one. Only its likeliest places were calculated, so a lower one may have been missed. Only the nearest neighbours are listed, so longer bonds may be left out.", "The remaining notes are on the crystal's structure and ground state.", "The gap in r²SCAN+rVV10 is typically 20 to 30% too narrow, by our tests."], "caution": "Some of these results are doubtful; see the notes after them.", "values": {"host_band_gap_eV": 5.84, "stable_charges": [2, 0, -1, -2], "transition_levels": [{"charges": "+2/0", "above_valence_band_eV": 2.36, "below_conduction_band_eV": 3.47}, {"charges": "0/-1", "above_valence_band_eV": 3.4, "below_conduction_band_eV": 2.44}, {"charges": "-1/-2", "above_valence_band_eV": 3.58, "below_conduction_band_eV": 2.26}]}, "structure": {"cell": {"a": 5.073, "b": 6.225, "c": 6.821, "alpha": 98.32, "beta": 110.6, "gamma": 92.58}, "sites": [["Te", "2i", 0.1189, 0.4026, 0.2151], ["Te", "2i", 0.364, 0.0279, 0.7552], ["O", "2i", 0.0104, 0.8726, 0.7044], ["O", "2i", 0.14, 0.6838, 0.0665], ["O", "2i", 0.3874, 0.1504, 0.0699], ["F", "2i", 0.1762, 0.4606, 0.708], ["F", "2i", 0.3897, 0.8019, 0.5224]], "relaxed_in": "r²SCAN+rVV10", "starting_structure": "a calculated one from the Materials Project"}, "ground_state": {"method": "r²SCAN+rVV10", "program": "our DFT code", "energy_above_hull_meV_per_atom": 0, "magnetic_order": "none"}, "notes_on_the_results": {"notes": ["As the Fermi level rises through the gap, the defect's charge goes from +2 to 0, then −1, then −2. (+2/0) lies 2.36 eV above the valence-band top and 3.47 eV below the conduction-band bottom. It takes more than one electron at once (negative U), and there the charge +1 lies 0.37 eV higher. (0/−1) lies 3.40 eV above the valence-band top and 2.44 eV below the conduction-band bottom. (−1/−2) lies 3.58 eV above the valence-band top and 2.26 eV below the conduction-band bottom.", "Counting from the valence-band top, the study from r²SCAN+rVV10's energies, in HSE06's gap of 4.7 eV, has (+2/0) at 1.47 eV; (0/−1) unsettled at 2.40 eV; (−1/−2) at 2.70 eV. That puts (+2/0) 3.19 eV and (−1/−2) 1.96 eV below HSE06's conduction-band bottom. That study's energy at a charge of −1 isn't plain r²SCAN's, whose self-interaction tends to spread a carrier. The trapped hole's energy is taken from its orbital, as calculated in the same structure without that carrier.", "At a charge of −2, it has 1 Te at 1.80 Å. At a charge of −1, with one unpaired electron and 79% of the atoms' spin on two O and one Te, it has 1 Te at 1.80 Å. At a charge of 0, it has 1 O at 1.48 Å. At a charge of +2, it has 1 O at 1.45 Å, and one F atom has moved 1.2 Å towards it.", "At a charge of +1, DD-RSH-CAM leaves a force of 2.6 eV/Å, net of any in the perfect cell, on an atom of a localised state that misses being stable by 0.37 eV, so that state might gain up to some tenths of an eV by relaxing. With self-interaction taken out, the study in r²SCAN traps a hole 2.70 eV from the valence-band top, at a charge of −1. Methods can differ by half an eV or more on such a carrier, even on one structure.", "The charge −1 is stable by only 0.09 eV, which is within this method's error, so it may not be stable at all. In our tests on nine oxides of Zn, Cd or main-group metals, DD-RSH-CAM's gap was always wider than the measured one, by 0.7 eV on average. So this gap may be too wide, and levels may lie nearer one edge or both than is given."]}, "run_times": {"this_property": ["Our DFT code, r²SCAN DFPT permittivity and Born charges with their ground state (14 atoms, 48 k-points, further k-points of its own for the field's response): 13 s on 16 vCPUs (AMD EPYC).", "Our DFT code, RPA@r²SCAN dielectric matrix at one q-point with its ground state (14 atoms, 4 k-points, 828 empty bands, 150 eV screening cutoff): 24 s on 16 vCPUs (AMD EPYC).", "Our DFT code, DD-RSH-CAM single point (14 atoms, 36 k-points): 62 s on 16 vCPUs (AMD EPYC).", "Our DFT code, DD-RSH-CAM's screened stand-in single point with band energies (14 atoms, 36 k-points, bands at 6 k-points): 98 s on 16 vCPUs (AMD EPYC).", "Our DFT code, r²SCAN single point (14 atoms, 48 k-points): 10 s on 4 vCPUs (AMD EPYC).", "Our DFT code, r²SCAN single point (14 atoms, 210 k-points): 9 s on 16 vCPUs (AMD EPYC).", "Our DFT code, r²SCAN single point with band energies, 2 runs (14 atoms): 8 s (112 k-points, bands at 4 k-points) and 11 s (48 k-points, bands at 179 k-points) on 16 vCPUs (AMD EPYC).", "Our DFT code, r²SCAN single point with band energies, 2 runs (14 atoms, 48 k-points): 11 s (bands at 15 k-points) and 12 s (bands at 38 k-points) on 4 vCPUs (AMD EPYC).", "Our DFT code, HSE06 single point with band energies (14 atoms, 36 k-points, bands at 6 k-points): 83 s on 16 vCPUs (AMD EPYC).", "Our DFT code, r²SCAN DFPT Γ-point phonons, permittivity and Born charges with their ground state (14 atoms, 48 k-points, further k-points of its own for the field's response): 34 s on 16 vCPUs (AMD EPYC).", "pydefect, finite-size charge corrections, 30 runs: 2 to 4 s each on 4 vCPUs, summing to 71 s.", "Its runs, timed or not, include those on the perfect crystal, and the semilocal search for the defect's structures."]}}